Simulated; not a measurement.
{"formula": "In2UTe3", "space_group": "C2/m", "property": "magnetic ground state among collinear orders", "method": {"name": "r²SCAN+rVV10", "program": "dft", "known_error": "On compounds of Ce, Yb and the actinides in our tests, it told rightly whether a magnet has a net moment or is an antiferromagnet in 29 of 41, and gave moments to 30 of 43 that have no magnetic order. Its competing phases and elements may have used any of our builds. Put on one zero, their energies agreed within 0.13 meV per atom in nine of ten, but about one magnetic run in fifty ended in another state."}, "notes": ["The moments are spins alone, and a site's is that within a sphere whose radius is about 0.4 of its atom's shortest bond.", "A label such as Te1 counts that element's sites, in the structure's order.", "The values with spin–orbit coupling rest on a further run, with no atom moved and the spins started along c. All the others leave it out. A small change in an actinide's spin doesn't show that the coupling matters little.", "The polarisation is averaged over about 0.1 eV.", "A partly filled 5f shell has several states in r²SCAN, and a calculation can end in one that is up to 0.1 eV per atom above the lowest, with another gap and another ranking of the magnetic orders. In our tests, r²SCAN's volumes for metals with moments on uranium ran from 4% too small to 7% too large.", "The moments on uranium are the spins alone, without the orbital moment, which opposes the spin and is usually as large or larger. The real moments on uranium, and their order, may be quite different, and in many such metals they vanish.", "DFT can miss strong correlation in the 5f bands of uranium, so the real states at the Fermi level may be quite different.", "r²SCAN+rVV10 can give a metal moments that are too large, or that the real one lacks, and can choose the wrong order."], "caution": "Some of these results are doubtful; see the notes after them.", "structure": {"cell": {"a": 7.812, "b": 13.272, "c": 8.229, "beta": 107.24}, "sites": [["In", "2a", 0, 0, 0], ["In", "2d", 0, 0.5, 0.5], ["In", "4g", 0, 0.3403, 0], ["U", "4h", 0, 0.1697, 0.5], ["Te", "4i", 0.2212, 0, 0.7198], ["Te", "8j", 0.2442, 0.1768, 0.2646]], "relaxed_in": "r²SCAN+rVV10", "starting_structure": "a calculated one from the Alexandria database"}, "values": {"magnetic_order": "ferromagnetic", "kind_of_order_is_decided_in_this_method": false, "net_moment_μB_per_formula_unit": 2.32, "magnetisation_T": 0.13, "site_moments_μB": {"U": 2.38, "Te1": -0.07, "Te2": -0.08}, "spin_polarisation_at_fermi_level_percent": 13, "with_spin_orbit": {"sizes_of_spin_moments_μB": {"U": 2.19}, "net_spin_moment_μB_per_formula_unit": 2.09}, "without_it_on_the_same_k_points": {"sizes_of_spin_moments_μB": {"U": 2.37}, "net_spin_moment_μB_per_formula_unit": 2.26}, "list_of_orders": [{"order": "parallel spins", "energy_meV_per_magnetic_atom": 0}, {"order": "spins opposed in half of the U–U pairs at 4.45 Å, none at 4.51 Å and none at 8.22 Å", "energy_meV_per_magnetic_atom": 5.9}, {"order": "spins opposed in half of the U–U pairs at 4.45 Å, none at 4.51 Å and all at 8.22 Å", "energy_meV_per_magnetic_atom": 10.3}, {"order": "spins opposed in 1/4 of the U–U pairs at 4.45 Å, half at 4.51 Å and none at 8.22 Å", "energy_meV_per_magnetic_atom": 11.6}, {"order": "spins opposed in all of the U–U pairs at 4.45 Å, none at 4.51 Å and none at 8.22 Å", "energy_meV_per_magnetic_atom": 57}]}, "ground_state": {"method": "r²SCAN+rVV10", "program": "dft", "energy_above_hull_meV_per_atom": 94}, "notes_on_the_results": {"notes": ["By their coarse meshes of k-points, the list's energies can be several meV off.", "The magnetic order is undecided, since the lowest states are too close to rank with confidence. One of them has opposed spins and no net moment, and the values are for another.", "This is the lowest state found from 14 collinear starts. The list's distances and energies, per U, are from rougher runs with fewer k-points, on the structure relaxed from parallel spins. With the two compared states relaxed and with the full k-points, the best other state lies 2.5 meV per U higher. The list leaves out further states, from +14.9 up."]}}